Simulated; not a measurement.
{"formula": "H2ICl2", "space_group": "C2/c", "property": "orbital make-up of the electronic states", "method": {"name": "r²SCAN+rVV10, with Löwdin's projections of the states", "program": "our DFT code", "known_error": "In our tests on 61 crystals, our DFT code and VASP agreed within 0.05 eV on a centre and 1 point on a share nine times in ten, but another choice of orbitals often changes a share by 10 to 60% of itself, and typically moves a centre by 0.1 eV, or by 0.3 for an early metal's d and 0.7 for a metal's p."}, "notes": ["Our DFT code projects the states on free atoms' orbitals, made orthogonal by Löwdin's method, and our own script averages over energy, so counts and shares are approximate.", "A shell's centre is the mean energy of the middle 80% of its filled states, over all its element's atoms, and its marks are the means around their 10% and 90% points. Its count includes its share of the bonds, so a formally empty shell has one too.", "Energies are from the Fermi level, and states are counted down to −12 eV, or −17 for I 5p and Cl 3p. A shell may have gaps between its marks, so its centre is a mean and needn't be a level. Weight in a distant band can pull a mark far out, and the centre too.", "Densities of states are of both spins, and are converged to about 5%, except beside narrow peaks and in dips. Those at the Fermi level are averaged over about 0.1 eV, so beside a steep edge they take in its tail.", "The rest of the states lies in shells that aren't named, such as most elements' outer s, or in no orbital, as between the atoms.", "These states are calculated without spin–orbit coupling, which would split I 5p."], "caution": "Some of these results are doubtful; see the notes after them.", "structure": {"cell": {"a": 11.764, "b": 8.848, "c": 5.566, "beta": 116}, "sites": [["H", "8f", 0.1574, 0.0342, 0.3873], ["I", "4e", 0, 0.5454, 0.25], ["Cl", "8f", 0.1505, 0.1261, 0.1985]], "relaxed_in": "r²SCAN+rVV10", "starting_structure": "a calculated one from the Alexandria database"}, "values": {"filled_shells": {"H 1s": {"electrons_per_atom": 0.4, "centre_eV": -6.65, "lower_mark_eV": -7.0, "upper_mark_eV": -6.1}, "I 5p": {"electrons_per_atom": 5.0, "centre_eV": -2.11, "lower_mark_eV": -4.8, "upper_mark_eV": -0.7}, "Cl 3p": {"electrons_per_atom": 5.3, "centre_eV": -3.58, "lower_mark_eV": -6.7, "upper_mark_eV": -2.4}}, "states_at_the_fermi_level_per_eV_per_atom": 0.072, "mean_states_per_eV_per_atom_in_ranges_from_the_fermi_level": {"−1.5 to 0 eV": 0.27, "−0.3 to 0 eV": 0.0, "0 to 0.3 eV": 0.0, "0 to 1.5 eV": 0.044}, "shares_at_the_fermi_level_percent": {"I 5p": 92, "Cl 3p": 1, "the rest": 7}, "states_at_the_fermi_level_per_eV_per_atom_of_its_element": {"H 1s": 0.0, "I 5p": 0.33, "Cl 3p": 0.002}}, "ground_state": {"method": "r²SCAN+rVV10", "program": "our DFT code", "energy_above_hull_meV_per_atom": 43, "magnetic_order": "none"}, "notes_on_the_results": {"notes": ["Averaged over about 0.1 eV, the curve that gives the ranges' means has 0.000 at its own Fermi level, so the figures at the Fermi level depend much on how the states are smeared and sampled.", "Within 1.5 eV of the Fermi level the density of states, per eV and atom and averaged over about 0.1 eV, is highest (0.49) at −1.40 eV. It stays above half of that from −1.53 to −0.83 eV, which reaches beyond those 1.5 eV. Unaveraged, it is under 0.002, as in a gap or a very light band, from about −0.32 to +0.33 eV.", "The remaining notes are on the crystal's structure and ground state.", "The ground state's bands, in r²SCAN+rVV10, touch or overlap only slightly, and that functional can close a real gap."]}, "run_times": {"this_property": ["Our DFT code, r²SCAN+rVV10 single point with density of states (10 atoms, 252 k-points, 1,300-point k-mesh for the density of states): 33 s on 16 vCPUs (Intel Xeon)."]}}